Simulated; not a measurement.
{"formula": "RhIrIn2", "space_group": "Pmmm", "property": "Bader charges", "method": {"name": "r²SCAN, with Bader's analysis of the density", "program": "our DFT code", "known_error": "In our tests on over 100 crystals, our DFT code's and VASP's mean charges of an element differed by 0.01 e in the median, and by about 0.3 e at most, in perchlorates, where our DFT code's match a calculation with all the electrons."}, "notes": ["A Bader charge is not an oxidation state: in a salt it's usually smaller, and in an alloy it also counts how the atoms share the space.", "Our own script averages the atoms' charges, and gives any maximum of the density on a bond between two like atoms of a non-metal or metalloid to those atoms.", "Electrons between the atoms, as in an electride, count as an atom's unless the density has a maximum there.", "The values leave out spin–orbit coupling."], "structure": {"cell": {"a": 3.105, "b": 3.441, "c": 6.216}, "sites": [["Rh", "1a", 0, 0, 0], ["Ir", "1c", 0, 0, 0.5], ["In", "2t", 0.5, 0.5, 0.2484]], "relaxed_in": "r²SCAN", "starting_structure": "a calculated one from the Alexandria database"}, "values": {"mean_charges_e": {"Rh": -0.65, "Ir": -0.95, "In": 0.8}, "mean_basin_volumes_Å3": {"Rh": 17.8, "Ir": 20.0, "In": 14.3}}, "ground_state": {"method": "r²SCAN", "program": "our DFT code", "energy_above_hull_meV_per_atom": 47, "magnetic_order": "none"}, "run_times": {"this_property": ["Our DFT code, r²SCAN single point with Bader charges (4 atoms, 3,168 k-points): 46 s on 4 vCPUs (Intel Xeon)."]}}